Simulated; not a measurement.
{"formula": "NiIr2S4", "space_group": "Fd-3m", "property": "plasma frequency and Fermi velocity", "method": {"name": "r²SCAN", "program": "The DFT code and BoltzTraP2 26.3.1", "known_error": "In our tests on 28 metals, its plasma frequencies missed the measured ones by 13% in the median and were mostly too high, most of all in the magnets Fe and FeSn, at 1.7 and 2.6 times the measured."}, "notes": ["BoltzTraP2 interpolated the bands from 132 irreducible k-points. The sums over the Fermi surface are at 300 K, without spin–orbit coupling, averaged over magnetic domains. The plasma frequency is Drude's, unscreened. All electrons are taken to have one mean free path λ, which isn't calculated. Correlations that make electrons heavier are left out.", "These are the figures of the magnetic order that is given, and can change much with that order.", "The remaining notes are on the crystal's structure and ground state.", "Without a U, r²SCAN can turn an insulating sulfide or selenide with moments into a metal, as r²SCAN did GaV₄S₈ in our tests, though most such metals had no gap in HSE06 either.", "r²SCAN can give a metal moments that are too large, or that the real one lacks, and can choose the wrong order."], "caution": "The crystal's structure or ground state is in some doubt; see the notes after the results.", "structure": {"origin_choice": 2, "cell": {"a": 9.769}, "sites": [["Ni", "8a", 0.125, 0.125, 0.125], ["Ir", "16d", 0.5, 0.5, 0.5], ["S", "32e", 0.2576, 0.2576, 0.2576]], "relaxed_in": "r²SCAN", "starting_structure": "a calculated one from the Open Quantum Materials Database"}, "values": {"plasma_frequency_eV": 1.48, "rms_fermi_velocity_1e5_m_per_s": 1.82, "resistivity_times_mean_free_path_1e-16_ohm_m2": 43.2}, "ground_state": {"method": "r²SCAN", "program": "dft", "energy_above_hull_meV_per_atom": 18, "magnetic_order": "antiferromagnetic"}, "notes_on_the_results": {"notes": ["On their own k-mesh, these sums have 0.43 states per eV and atom at the Fermi level.", "The remaining notes are on the crystal's structure and ground state.", "In its magnetic order, a distortion strains the crystal by up to 0.4% and shifts atoms by up to 0.02 Å, which is averaged out in the structure that is given."]}, "run_times": {"this_property": ["r²SCAN single point with band energies, 5 runs (28 atoms, 256 k-points, spin-polarised): from 57 s (bands at 28 k-points) to 3.6 min (bands at 320 k-points) on 16 vCPUs (AMD EPYC), summing to 11 min.", "BoltzTraP2, band interpolation and Boltzmann transport, 3 runs (28 atoms): from 6 s (20 bands, 28 irreducible k-points) to 8 s (22 bands, 132 irreducible k-points) on 4 vCPUs (AMD EPYC), summing to 20 s.", "Together these used 2.8 vCPU-hours."]}}